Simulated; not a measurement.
{"formula": "Ag3InF8", "space_group": "P1", "property": "relaxed structure and formation energy", "method": {"name": "r²SCAN", "program": "dft", "known_error": "On oxides and halides in our tests, it missed measured formation enthalpies by 0.07 eV per atom and volumes by 1% on average. Its competing phases and elements may have used one too. Put on one zero, their energies agreed within 0.13 meV per atom in nine of ten, but about one magnetic run in fifty ended in another state."}, "notes": ["DFT took every step of the relaxation. No distortion of lower symmetry was looked for, except any that an order of spins or orbitals brings, so the crystal may be unstable against one.", "The hull is built from a list of measured and predicted phases of these elements, in the same method. Most of those were relaxed by a learned potential and then loosely by DFT, which in a few left the potential's cell as it was.", "In our tests the cohesive energies of 22 transition metals missed by 0.4 eV per atom on average, and a compound carries its elements' errors in proportion.", "A label such as Ag1 counts that element's sites, in the structure's order.", "The formation energy is relative to fcc Ag, tetragonal In and F₂ molecules.", "Our list of phases has no other structure of this formula, so none was compared.", "Its gap is called direct or indirect in the zone of the magnetic cell, which is twice as large as the crystal's primitive cell and folds its bands.", "r²SCAN can choose the wrong magnetic order, or give one to a crystal that really has none."], "caution": "Some of these results are doubtful; see the notes after them.", "structure": {"cell": {"a": 5.51, "b": 6.142, "c": 6.743, "alpha": 88.45, "beta": 87.12, "gamma": 63.69}, "sites": [["Ag", "1a", 0, 0, 0], ["Ag", "1a", 0.0008, 0.4886, 0.2507], ["Ag", "1a", 0.4933, 0.9981, 0.4943], ["In", "1a", 0.9852, 0.5216, 0.7461], ["F", "1a", 0.1884, 0.134, 0.7388], ["F", "1a", 0.2015, 0.1057, 0.2588], ["F", "1a", 0.222, 0.5729, 0.9437], ["F", "1a", 0.2361, 0.4817, 0.491], ["F", "1a", 0.7013, 0.551, 0.553], ["F", "1a", 0.7846, 0.9071, 0.7342], ["F", "1a", 0.7941, 0.4547, 0.0036], ["F", "1a", 0.7974, 0.8773, 0.2523]], "relaxed_in": "r²SCAN", "before_relaxation": {"source": "a calculated one from the Alexandria database", "space_group": "C222", "cell": {"a": 5.662, "b": 11.139, "c": 6.827}, "sites": [["Ag", "2a", 0, 0, 0], ["Ag", "4k", 0.25, 0.25, 0.7517], ["In", "2d", 0, 0, 0.5], ["F", "4g", 0, 0.1917, 0], ["F", "4h", 0, 0.1959, 0.5], ["F", "8l", 0.2441, 0.0261, 0.7258]]}}, "values": {"formation_energy_eV_per_atom": -1.723, "energy_above_hull_meV_per_atom": 78, "cohesive_energy_eV_per_atom": 3.23, "band_gap_eV": 0.17, "gap_is_direct": false, "least_direct_gap_eV": 0.28, "density_g_per_cm3": 4.8, "volume_Å3_per_atom": 17.03, "magnetic_order": "antiferromagnetic", "kind_of_order_is_decided_in_this_method": true, "net_moment_μB_per_formula_unit": 0.0, "dimensions_of_bonding": 3, "is_polar": true, "nearest_neighbours_Å": {"In–F": 2.03, "Ag–F": 2.11}, "neighbours": {"Ag1": "6 F at 2.28 to 2.51 Å", "Ag2": "6 F (4 at 2.11 to 2.14 and 2 at 2.48 to 2.51 Å)", "Ag3": "6 F (4 at 2.17 to 2.22 and 2 at 2.49 to 2.66 Å)", "In": "6 F at 2.03 to 2.14 Å [InF₆ octahedron, angles 82 to 101°]", "F1, F3 and F6": "1 In at 2.04 to 2.14 Å and 2 Ag at 2.19 to 2.51 Å", "F2": "3 Ag (1 at 2.11, 1 at 2.19 and 1 at 2.37 Å)", "F4 and F7": "1 In at 2.10 to 2.11 Å and 2 Ag (1 at 2.11 to 2.13 and 1 at 2.51 to 2.66 Å)", "F5": "1 In at 2.03 Å and 2 Ag at 2.48 and 2.49 Å", "F8": "3 Ag (1 at 2.14, 1 at 2.17 and 1 at 2.28 Å)"}, "shortest_distances_of_other_pairs_Å": {"Ag–In": 3.35, "Ag–Ag": 3.47}, "lowest_mixture_of_other_formulas": [{"formula": "AgF2", "space_group": "Pbca", "share_of_atoms": 0.5, "formation_energy_eV_per_atom": -1.328, "structure_is_from": "the Materials Project"}, {"formula": "Ag2InF5", "space_group": "Pnma", "share_of_atoms": 0.333, "formation_energy_eV_per_atom": -2.009, "structure_is_from": "Alexandria"}, {"formula": "InF3", "space_group": "R-3c", "share_of_atoms": 0.167, "formation_energy_eV_per_atom": -2.804, "structure_is_from": "the Materials Project"}], "energy_above_that_mixture_meV_per_atom": 78}, "notes_on_the_results": {"notes": ["The crystal's relaxation began in space group C222 with 12 atoms in the primitive cell, and didn't keep that symmetry.", "Through their 6 F, Ag1 and Ag3 each share edges with 2 Ag and 2 In, and corners with 4 Ag (Ag–F–Ag 141 to 155°). Through its 6 F, Ag2 shares edges with 4 Ag and 2 In. Through its 6 F, In shares edges with 6 Ag.", "Started from a learned potential's guess instead, DFT relaxes the crystal into another form, which isn't clearly lower.", "Without a U, the gap in r²SCAN of a compound with moments on an open d shell can be several times too narrow."]}, "run_times": {"relaxation_and_ground_state": ["The learned potential PET-MAD, first guess at the structure, which DFT may not use (12 atoms): 13 s on 4 vCPUs (AMD EPYC).", "r²SCAN single point, 10 runs (12 atoms): from 17 s (48 k-points, spin-polarised) to 49 s (144 k-points, spin-polarised, light settings) on 4 vCPUs (AMD EPYC), summing to 5.1 min.", "r²SCAN single point, 24 runs (spin-polarised): from 16 s (12 atoms, 144 k-points, light settings) to 2.4 min (24 atoms, 240 k-points) on 16 vCPUs (AMD EPYC), summing to 16 min.", "r²SCAN relaxation, 5 runs (spin-polarised): from 13 s (12 atoms, 72 k-points, 5 steps) to 5.7 min (24 atoms, 240 k-points, 7 steps) on 16 vCPUs (AMD EPYC), summing to 10 min.", "r²SCAN single point (12 atoms, 160 k-points, spin-polarised, light settings): 44 s on 4 vCPUs (AMD EPYC).", "r²SCAN single point, 2 runs (spin-polarised, light settings): 46 s (24 atoms, 80 k-points) and 80 s (12 atoms, 144 k-points) on 16 vCPUs (AMD EPYC).", "r²SCAN single point with band energies, 3 runs (24 atoms, 288 k-points, spin-polarised): from 1.8 min (bands at 15 k-points) to 3.4 min (bands at 197 k-points) on 16 vCPUs (AMD EPYC), summing to 8.1 min.", "Together these used 10 vCPU-hours."]}}